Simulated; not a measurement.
{"formula": "C3H7NO4", "space_group": "Pna2_1", "property": "Bader charges", "method": {"name": "r²SCAN+rVV10, with Bader's analysis of the density", "program": "our DFT code", "known_error": "In our tests on over 100 crystals, our DFT code's and VASP's mean charges of an element differed by 0.01 e in the median, and by about 0.3 e at most, in perchlorates, where our DFT code's match a calculation with all the electrons."}, "notes": ["Sites are numbered by element in the order of the structure's list, and are given only where an element's atoms differ by 0.05 e or more.", "A Bader charge is not an oxidation state: in a salt it's usually smaller, and in an alloy it also counts how the atoms share the space.", "Our own script averages the atoms' charges, and gives any maximum of the density on a bond between two like atoms of a non-metal or metalloid to those atoms.", "The remaining notes are on the crystal's structure and ground state.", "In a crystal of molecules, the gap in r²SCAN+rVV10 was typically 35 to 45% narrower than by G₀W₀ in our tests."], "values": {"mean_charges_e": {"C": 0.43, "H": 0.24, "O": -0.85, "N": 0.44}, "charges_of_unlike_sites_e": {"C1": 0.52, "C2": 0.23, "C3": 0.55, "H1": 0.07, "H2": 0.64, "H3": 0.08, "H4": 0.64, "H5": 0.06, "H6": 0.06, "H7": 0.1, "O1": -1.2, "O2": -0.49, "O3": -1.2, "O4": -0.5}, "mean_basin_volumes_Å3": {"C": 7.0, "H": 4.8, "O": 16.2, "N": 6.6}}, "structure": {"cell": {"a": 10.227, "b": 6.191, "c": 8.189}, "sites": [["C", "4a", 0.0488, 0.1208, 0], ["C", "4a", 0.1857, 0.1407, 0.0694], ["C", "4a", 0.2386, 0.9263, 0.1319], ["H", "4a", 0.0176, 0.9488, 0.59], ["H", "4a", 0.0455, 0.3787, 0.8594], ["H", "4a", 0.0538, 0.0125, 0.895], ["H", "4a", 0.0783, 0.5089, 0.5965], ["H", "4a", 0.1797, 0.8702, 0.2348], ["H", "4a", 0.2299, 0.8086, 0.0329], ["H", "4a", 0.2468, 0.7111, 0.4812], ["O", "4a", -0.0028, 0.325, 0.955], ["O", "4a", 0.1051, 0.2624, 0.3202], ["O", "4a", 0.1305, 0.4454, 0.6854], ["O", "4a", 0.2407, 0.9492, 0.7076], ["N", "4a", 0.183, 0.2972, 0.21]], "relaxed_in": "r²SCAN+rVV10", "starting_structure": "a measured one from the Crystallography Open Database"}, "ground_state": {"method": "r²SCAN+rVV10", "program": "our DFT code", "energy_above_hull_meV_per_atom": 410, "magnetic_order": "none"}, "notes_on_the_results": {"notes": ["The basins leave out 3% of the cell, where the density is under 0.001 electrons per bohr³.", "The remaining notes are on the crystal's structure and ground state.", "Its volume ends 7% smaller than in the measured structure from which it began. The calculation leaves out thermal and zero-point expansion."]}, "run_times": {"this_property": ["Our DFT code, r²SCAN+rVV10 single point with Bader charges (60 atoms, 72 k-points): 29 s on 16 vCPUs (AMD EPYC)."]}}